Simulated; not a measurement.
{"formula": "MgBeSe2", "space_group": "Cm", "property": "Bader charges", "method": {"name": "r²SCAN, with Bader's analysis of the density", "program": "our DFT code", "known_error": "In our tests on over 100 crystals, our DFT code's and VASP's mean charges of an element differed by 0.01 e in the median, and by about 0.3 e at most, in perchlorates, where our DFT code's match a calculation with all the electrons."}, "notes": ["A Bader charge is not an oxidation state: in a salt it's usually smaller, and in an alloy it also counts how the atoms share the space.", "Our own script averages the atoms' charges, and gives any maximum of the density on a bond between two like atoms of a non-metal or metalloid to those atoms.", "The remaining notes are on the crystal's structure and ground state.", "The gap in r²SCAN is typically 20 to 30% too narrow, by our tests."], "values": {"mean_charges_e": {"Mg": 1.64, "Be": 1.64, "Se": -1.64}, "mean_basin_volumes_Å3": {"Mg": 6.7, "Be": 2.5, "Se": 38.2}}, "structure": {"cell": {"a": 12.912, "b": 3.875, "c": 6.926, "beta": 99.02}, "sites": [["Mg", "2a", 0, 0, 0], ["Mg", "2a", 0.241, 0, 0.7266], ["Be", "2a", 0.4894, 0, 0.4793], ["Be", "2a", 0.748, 0, 0.2476], ["Se", "2a", 0.2002, 0, 0.0782], ["Se", "2a", 0.4404, 0, 0.7742], ["Se", "2a", 0.6658, 0, 0.5121], ["Se", "2a", 0.9247, 0, 0.323]], "relaxed_in": "r²SCAN", "starting_structure": "a calculated one from the Alexandria database"}, "ground_state": {"method": "r²SCAN", "program": "our DFT code", "energy_above_hull_meV_per_atom": 60, "magnetic_order": "none"}, "run_times": {"this_property": ["Our DFT code, r²SCAN single point with Bader charges (8 atoms, 240 k-points): 19 s on 4 vCPUs (AMD EPYC)."]}}